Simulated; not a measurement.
{"formula": "CsAgScCl5", "space_group": "C2/c", "property": "relaxed structure and formation energy", "method": {"name": "r²SCAN+rVV10", "program": "dft"}, "notes": ["A learned potential took the relaxation's first steps, and DFT finished it. No distortion of lower symmetry was looked for, except any that an order of spins or orbitals brings, so the crystal may be unstable against one.", "The hull is built from a list of measured and predicted phases of these elements, in the same method. Most of those were relaxed by a learned potential and then loosely by DFT, which in a few left the potential's cell as it was.", "In our tests the cohesive energies of 22 transition metals missed by 0.4 eV per atom on average, and a compound carries its elements' errors in proportion.", "A label such as Cl1 counts that element's sites, in the structure's order.", "The formation energy is relative to bcc Cs, fcc Ag, hcp Sc (ferromagnetic in r²SCAN+rVV10, unlike the real metal; the moments lower that metal by about 40 meV per Sc atom) and Cl₂ molecules.", "Our list of phases has no other structure of this formula, so none was compared.", "r²SCAN+rVV10 puts Cu's and Ag's filled d levels too high, so such a compound's gap is typically 1 to 2 eV too narrow, and can close."], "values": {"formation_energy_eV_per_atom": -2.014, "energy_above_hull_meV_per_atom": 58, "cohesive_energy_eV_per_atom": 3.85, "band_gap_eV": 2.97, "gap_is_direct": true, "least_direct_gap_eV": 2.97, "density_g_per_cm3": 3.35, "volume_Å3_per_atom": 28.68, "magnetic_order": "none", "dimensions_of_bonding": 3, "is_polar": false, "nearest_neighbours_Å": {"Sc–Cl": 2.46, "Ag–Cl": 2.59, "Cs–Cl": 3.36}, "neighbours": {"Cs": "9 Cl at 3.36 to 3.76 Å", "Ag": "4 Cl at 2.59 Å [AgCl₄, with angles of 95, 99, 120 and 125°]", "Sc": "6 Cl (2 at 2.46 and 4 at 2.50 Å) [ScCl₆ octahedron, angles 87 to 93°]", "Cl1": "2 Sc at 2.50 Å (146° apart) and 1 Cs at 3.43 Å", "Cl2": "1 Sc at 2.46 Å, 1 Ag at 2.59 Å (Sc–Cl–Ag 133°) and 2 Cs at 3.36 and 3.58 Å", "Cl3": "1 Sc at 2.50 Å, 1 Ag at 2.59 Å (Sc–Cl–Ag 133°) and 2 Cs at 3.45 and 3.76 Å"}, "shortest_distances_of_other_pairs_Å": {"Cs–Ag": 3.92}, "lowest_mixture_of_other_formulas": [{"formula": "Cs3Sc2Cl9", "space_group": "R-3c", "share_of_atoms": 0.583, "formation_energy_eV_per_atom": -2.547, "structure_is_from": "the Materials Project"}, {"formula": "AgCl", "space_group": "Fm-3m", "share_of_atoms": 0.25, "formation_energy_eV_per_atom": -0.673, "structure_is_from": "the Materials Project"}, {"formula": "ScCl3", "space_group": "R-3", "share_of_atoms": 0.167, "formation_energy_eV_per_atom": -2.51, "structure_is_from": "the Materials Project"}], "energy_above_that_mixture_meV_per_atom": 58}, "structure": {"cell": {"a": 8.25, "b": 12.062, "c": 9.549, "beta": 105.05}, "sites": [["Cs", "4e", 0, 0.3453, 0.25], ["Ag", "4e", 0, 0.6707, 0.25], ["Sc", "4a", 0, 0, 0], ["Cl", "4e", 0, 0.0612, 0.25], ["Cl", "8f", 0.0921, 0.1892, 0.5801], ["Cl", "8f", 0.2019, 0.4372, 0.9584]], "relaxed_in": "r²SCAN+rVV10", "before_relaxation": {"source": "a calculated one from the Alexandria database", "space_group": "C2/c", "cell": {"a": 8.734, "b": 12.457, "c": 9.792, "beta": 109.15}, "sites": [["Cs", "4e", 0, 0.3386, 0.25], ["Ag", "4e", 0, 0.6847, 0.25], ["Sc", "4a", 0, 0, 0], ["Cl", "4e", 0, 0.0541, 0.25], ["Cl", "8f", 0.089, 0.1865, 0.58], ["Cl", "8f", 0.2104, 0.4401, 0.9378]]}}, "notes_on_the_results": {"notes": ["Through its 4 Cl, Ag shares corners with 4 Sc. Through its 6 Cl, Sc shares corners with 4 Ag and 2 Sc (Sc–Cl–Sc 146°). That count leaves out Cs.", "No moments survive from a start with parallel spins.", "The band gap is direct, at Γ."], "on_the_method": {"known_error": "On compounds with a large volume per atom in our tests, it missed measured formation enthalpies by 0.06 eV per atom and volumes by 1.7% on average. Its competing phases and elements may have used any of our builds. Put on one zero, their energies agreed within 0.13 meV per atom in nine of ten, but about one magnetic run in fifty ended in another state."}}, "run_times": {"relaxation_and_ground_state": ["The learned potential PET-MAD, first guess at the structure, which DFT may not use (16 atoms): 18 s on 4 vCPUs (AMD EPYC).", "r²SCAN+rVV10 single point, 2 runs (16 atoms): 16 s (3×3×3 k-mesh, spin-polarised) and 18 s (100 k-points) on 16 vCPUs (Intel Xeon).", "r²SCAN+rVV10 relaxation (16 atoms, 3×3×3 k-mesh, 6 steps): 17 s on 16 vCPUs (Intel Xeon).", "r²SCAN+rVV10 single point with band energies (16 atoms, 24 k-points, bands at 55 k-points): 23 s on 16 vCPUs (Intel Xeon).", "r²SCAN+rVV10 single point with band energies (16 atoms, 24 k-points, bands at 5 k-points): 26 s on 4 vCPUs (Intel Xeon).", "Together these used 23 vCPU-minutes."]}}